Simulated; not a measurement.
{"title": "Cd dissolved in IrSi", "series": ["Cd in silicides, between the sites", "Cd in silicides, on a metal's site", "Cd in silicides, on a non-metal's site", "Guests in IrSi, between the sites", "Guests in IrSi, on the Ir site", "Guests in IrSi, on the Si site"], "method": "Plane-wave PAW DFT in our DFT code, in a neutral periodic cell of the ideal crystal, of fixed size, at 0 K, with no zero-point energy or spin–orbit coupling. The learned potential PET-OMat-S 1.0 proposed starting structures, and gives none of the values. r²SCAN relaxed them with quicker settings: a 2×2×2 k-mesh, a smearing of 0.2 eV, coarser grids, larger cores for a host's late metals, and plane waves that fade out around 390 eV. r²SCAN's energies are single points at those structures, on a 6×6×5 mesh (interpolated from a coarser one) with that cutoff at 570 eV and a search for lower electronic and magnetic states, and are extrapolated from a smearing of 0.1 eV to none. PBEsol, RPBE and optB86b-vdW gave single points on the coarse mesh, with spin only where r²SCAN has moments and with those structures stretched to each one's own lattice, and take r²SCAN's correction for the mesh.", "definitions": "A solution energy is that of putting one guest atom in the crystal, and is positive where that costs energy. The guest comes from hexagonal close-packed Cd. A removed host atom goes to a reservoir at either of two limits. Each is where the host meets that pure element (face-centred cubic Ir; diamond-cubic Si) or, if that comes first, where the other element's vacancies cost nothing. Each method has its own limits, which are named as in r²SCAN. These are outer bounds, which ignore antisites, the host's other compounds and any that the guest would form. A relaxation volume is by how much the defect would swell the crystal at a fixed shape (which the bulk modulus also assumes), from the cell's pressure. The strain energy is roughly what that swelling would take off the solution energy, and hasn't been taken off. A route's highest saddle includes the making of any vacancy, and so is its activation energy in equilibrium, along its easiest direction. Routes and sites that aren't listed aren't compared, and may be lower.", "known_errors": "These solution energies haven't been checked against measurements. Interstitials' barriers in compounds haven't been checked against measurements. In compounds, activation energies were on average 51% off the measured ones, and 9 of 10 were too high. That misses our mark for the values. In tests, a final mesh 1.6 times as dense moved 9 solution energies by 0.03 eV on average (0.9% of their size, and 0.06 eV at most). Cells of twice the size moved 15 solution energies by 0.05 eV on average (1.4% of their size, and 0.19 eV at most). VASP in our DFT code's place moved 9 solution energies by 0.01 eV on average (0.3% of their size, and 0.03 eV at most).", "doubts": ["Some of these results are doubtful; see the notes after them."], "host": {"name": "IrSi", "structure": "MnP type", "space_group": "Pnma (62)", "r²SCAN lattice constants, Å": [5.54, 3.259, 6.265], "r²SCAN bulk modulus, GPa": 242, "supercell": "96 sites, at least 11.61 Å from their images", "formation energy, eV per atom": {"r²SCAN": -0.73, "PBEsol": -0.73, "RPBE": -0.66, "optB86b-vdW": -0.65}, "r²SCAN mean Bader charges, e": {"Ir": -1.32, "Si": 1.32}, "r²SCAN chemical potentials, in eV from the pure elements'": {"Ir-rich": {"Ir": 0.0, "Si": -1.46}, "Si-rich": {"Ir": -1.46, "Si": 0.0}}}, "sites": {"on the Ir site": {"solution energy, eV": {"against pure Ir": {"r²SCAN": 1.81, "PBEsol": 1.78, "RPBE": 1.8, "optB86b-vdW": 1.62}, "Ir-rich": {"r²SCAN": 1.81, "PBEsol": 1.78, "RPBE": 1.8, "optB86b-vdW": 1.62}, "Si-rich": {"r²SCAN": 0.35, "PBEsol": 0.32, "RPBE": 0.47, "optB86b-vdW": 0.32}}, "agreement": "r²SCAN, PBEsol, RPBE and optB86b-vdW put its value against pure Ir from 1.62 to 1.81 eV, a spread of 10% of r²SCAN's value.", "in r²SCAN": {"guest's nearest atoms' distances, Å": {"Si": [2.58, 2.64, 2.65, 2.65, 2.65, 2.88], "Ir": [2.76, 2.78, 2.9, 2.91, 3.27, 3.27]}, "guest's Bader charge, e": 0.38, "guest's Bader volume, Å³": 14.7, "guest's moment, μB": 0.0, "relaxation volume, Å³": 7.6, "those distances in the perfect crystal, Å": {"Si": [2.4, 2.4, 2.44, 2.46, 2.56, 2.56], "Ir": [2.83, 2.83, 3.04, 3.04]}, "guest's distance from the site, Å": 0.17, "largest move of a host atom, Å": 0.28, "strain energy of the fixed cell, eV": 0.03, "atoms around the guest (x y z from it, Å)": "Si -1.92 0.00 -1.71; Si 1.85 -1.74 -0.74; Si 1.85 1.74 -0.74; Si -1.09 -1.74 1.68; Si -1.09 1.75 1.68; Ir 2.66 0.00 0.72; Ir -2.68 0.00 0.75; Si 1.18 0.00 2.63; Ir -0.01 -1.65 -2.39; Ir -0.01 1.65 -2.39; Ir 0.00 -3.27 0.18; Ir 0.00 3.27 0.18"}}, "on the Si site": {"solution energy, eV": {"against pure Si": {"r²SCAN": 2.81, "PBEsol": 2.81, "RPBE": 2.79, "optB86b-vdW": 2.66}, "Ir-rich": {"r²SCAN": 1.35, "PBEsol": 1.35, "RPBE": 1.46, "optB86b-vdW": 1.37}, "Si-rich": {"r²SCAN": 2.81, "PBEsol": 2.81, "RPBE": 2.79, "optB86b-vdW": 2.66}}, "agreement": "r²SCAN, PBEsol, RPBE and optB86b-vdW put its value against pure Si from 2.66 to 2.81 eV, a spread of 5% of r²SCAN's value.", "in r²SCAN": {"guest's nearest atoms' distances, Å": {"Ir": [2.66, 2.66, 2.66, 2.67, 2.67, 2.75], "Si": [2.76, 2.76, 3.27, 3.27, 3.38, 3.45]}, "guest's Bader charge, e": 0.46, "guest's Bader volume, Å³": 14.4, "guest's moment, μB": 0.0, "relaxation volume, Å³": 7.8, "those distances in the perfect crystal, Å": {"Ir": [2.4, 2.4, 2.44, 2.46, 2.56, 2.56], "Si": [2.71, 2.71]}, "guest's distance from the site, Å": 0.16, "largest move of a host atom, Å": 0.33, "strain energy of the fixed cell, eV": 0.03, "atoms around the guest (x y z from it, Å)": "Ir -1.15 1.92 1.44; Ir -1.15 -1.92 1.44; Ir 1.80 0.00 -1.96; Ir 1.74 -1.86 0.80; Ir 1.74 1.86 0.80; Ir -1.08 0.00 -2.53; Si -2.07 -1.60 -0.90; Si -2.07 1.60 -0.90; Si -0.03 -3.26 -0.18; Si -0.03 3.26 -0.18; Si 2.63 0.00 2.11; Si -2.73 0.00 2.12"}}, "added, as an interstitial": {"solution energy, eV": {"r²SCAN": 3.51, "PBEsol": 3.55, "RPBE": 3.35, "optB86b-vdW": 3.22}, "in r²SCAN": {"form": "The guest is on a site of Ir, 0.44 Å from its centre. An atom of Ir (2.6 Å from the guest) lies off the sites, 2.26 Å from an atom of Si.", "guest's nearest atoms' distances, Å": {"Si": [2.52, 2.55, 2.61, 2.81, 2.85], "Ir": [2.62, 2.73, 2.79, 2.94]}, "guest's Bader charge, e": 0.42, "guest's Bader volume, Å³": 14.3, "guest's moment, μB": 0.0, "relaxation volume, Å³": 26.0, "atoms around the guest (x y z from it, Å)": "Si -1.90 0.28 1.62; Si 1.93 -1.50 0.73; Si -1.04 -1.48 -1.88; Ir 1.06 1.81 -1.57; Ir 0.04 -1.44 2.32; Ir -2.65 0.13 -0.87; Si -1.24 1.95 -1.60; Si 1.93 2.00 0.62; Ir 0.08 -2.92 -0.30; Ir 2.88 0.05 -0.79; Ir 0.10 1.92 2.28; Si 1.18 0.22 -3.18", "strain energy of the fixed cell, eV": 0.38}}}, "compared": {"Ir-rich": {"lowest of these sites": {"r²SCAN": "Si site", "PBEsol": "Si site", "RPBE": "Si site", "optB86b-vdW": "Si site"}, "each route's highest saddle over the guest on its lowest site, eV": {"as an interstitial": {"r²SCAN": 3.86, "PBEsol": 3.74, "RPBE": 3.5, "optB86b-vdW": 3.48}, "by Si vacancies": {"PBEsol": 3.2, "RPBE": 2.78, "optB86b-vdW": 3.12}}, "lowest of these routes": {"r²SCAN": "by Si vacancies", "PBEsol": "by Si vacancies", "RPBE": "by Si vacancies", "optB86b-vdW": "by Si vacancies"}}, "Si-rich": {"lowest of these sites": {"r²SCAN": "Ir site", "PBEsol": "Ir site", "RPBE": "Ir site", "optB86b-vdW": "Ir site"}, "each route's highest saddle over the guest on its lowest site, eV": {"as an interstitial": {"r²SCAN": 4.86, "PBEsol": 4.78, "RPBE": 4.49, "optB86b-vdW": 4.52}, "by Si vacancies": {"r²SCAN": 6.92, "PBEsol": 7.14, "RPBE": 6.42, "optB86b-vdW": 6.75}}, "lowest of these routes": {"r²SCAN": "as an interstitial", "PBEsol": "as an interstitial", "RPBE": "as an interstitial", "optB86b-vdW": "as an interstitial"}}}, "notes_on_the_results": {"doubts": ["The route by Si vacancies has doubts, which its own record lists."]}, "run_times": ["r²SCAN relaxation of the perfect supercell, in our DFT code (96 atoms): 40 s on 16 vCPUs (AMD EPYC).", "r²SCAN single points at the full cutoff, on the fine mesh with a search for lower electronic states, and on the coarse mesh, in our DFT code, 8 runs (96 to 97 atoms): 30 to 42 s each on one H100.", "single points in PBEsol, RPBE, optB86b-vdW, in our DFT code, 4 runs (96 to 97 atoms): 10 to 27 s each on one H100.", "relaxations of a reference crystal or molecule in each functional, in our DFT code, 8 runs (1 to 8 atoms): 8 to 105 s each on 8 vCPUs (AMD EPYC, AMD EPYC 9755).", "a search for single sites' forms with the learned potential PET-OMat-S 1.0, which only proposes structures, 2 runs (96 atoms): 50 to 54 s each on 4 vCPUs (AMD EPYC).", "r²SCAN relaxations of one site, in our DFT code, 2 runs (96 atoms): 46 to 69 s each on 8 vCPUs (AMD EPYC 9755).", "a search for forms and paths with the learned potential PET-OMat-S 1.0, which only proposes structures, 2 runs (97 atoms): 1,090 to 1,367 s each on 8 vCPUs (AMD EPYC, Intel Xeon).", "a stretch of the search for the lowest path, which is many r²SCAN relaxations and elastic bands, in our DFT code (97 atoms): 334 s on one H100."]}